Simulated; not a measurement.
{"formula": "Rh4Zn3In", "space_group": "R-3m", "property": "optical response and colour of a metal", "method": {"name": "r²SCAN", "program": "dft", "known_error": "In our tests on 21 metals, its reflectance near 633 nm missed the measured one by 4 percentage points in the median, but by 19 to 28 in copper, TiN and AuAl₂, and in an earlier test by 38 in VN."}, "notes": ["The spectrum is that of independent particles, without local fields or spin–orbit coupling. The free electrons' damping isn't calculated, but taken as 0.1 eV. The transitions between bands are smeared by 0.1 eV, and their lifetimes, which would smooth peaks and dips, are left out.", "A reflectance is a flat surface's at normal incidence, and the colour is that of its mirror reflection in daylight. They and ε are means over polarisations. The film is free-standing and has that mean ε, and the sunlight is AM1.5G. The sphere is far smaller than the wavelength, and a value for a range is a mean over photon energy. The dip is the lowest clear local minimum from 390 to 750 nm, and its place is only rough.", "The lowest plasmon is taken as the first energy at which ε₁ rises through zero with an ε₂ under 2, or under 5 if that zero is sharp. The strongest peak of energy loss can lie far higher. Over 8 eV ε₁ often grazes zero, so the plasmon can be many eV wide, and another zero could have counted. Its energy hasn't been tested against measurement."], "values": {"unscreened_plasma_energy_of_free_electrons_eV": 6.17, "polarisation_of_plasmon_and_onset": "none, as they are those of the mean ε", "lowest_plasmon_eV": 18.46, "interband_onset_eV": null, "reflectance_percent": {"450 nm": 52, "550 nm": 53, "633 nm": 49, "650 nm": 49}, "permittivity_at_633_nm": {"ε1": 0.68, "ε2": 16}, "dip_in_reflectance": {"wavelength_nm": 650, "reflectance_percent": 49}, "interband_ε2": {"0.5 eV": 24, "0.75 eV": 16, "1 eV": 14, "1.25 eV": 12, "1.5 eV": 12, "2 eV": 16, "3 eV": 10, "5 eV": 4.0}, "colour_CIELAB": {"L*": 77, "a*": -3, "b*": 0, "C*": 3}, "sunlight_absorbed_by_an_opaque_piece_percent": 39, "daylight_through_a_10_nm_film_percent": 26, "width_of_hyperbolic_range_eV": 0.0, "absorption_of_a_small_sphere_in_water_um2_per_um3": {"400 to 700 nm": 19, "700 to 1350 nm": 8.0}, "mean_interband_ε2_from_800_to_2500_nm": 15}, "structure": {"cell": {"a": 4.302, "c": 21.136}, "sites": [["Rh", "6c", 0, 0, 0.1218], ["Rh", "6c", 0, 0, 0.3725], ["Zn", "3a", 0, 0, 0], ["Zn", "6c", 0, 0, 0.2515], ["In", "3b", 0, 0, 0.5]], "relaxed_in": "r²SCAN", "starting_structure": "a calculated one from the Alexandria database"}, "ground_state": {"method": "r²SCAN", "program": "dft", "energy_above_hull_meV_per_atom": 6, "magnetic_order": "none"}, "notes_on_the_results": {"notes": ["The free electrons' plasma energy is 6.17 eV (6.2 across c and 6.1 along c). The mean ε₁ first rises through zero at 1.84 eV, but with an ε₂ of 15 that is too damped to count as a plasmon. The lowest zero that is sharp, or has little loss, is the plasmon at 18.46 eV.", "Up to 8 eV, the mean ε₂ of the transitions between bands has local peaks of 17 at 2.2 eV and 8.8 at 5.5 eV. It is already over 1 at 0.3 eV, the lowest energy that is looked at, so no onset is given. A clear window, in which it stays under 1 just above the plasmon, is looked for only where the plasmon lies under 5 eV.", "Between 0.5 and 5 eV, a small sphere of it in water absorbs with its most prominent peak at 4.04 eV, where its cross-section for each volume is 67 μm² per μm³ and ε is −1.2 + 5.4i. The sphere's plasmon needs ε₁ near −3.5 and a small ε₂.", "From 1.78 eV to 1.87 eV, ε₁ is negative for one polarisation and positive for another, and that is the widest of several such stretches. But to count as hyperbolic it has to be larger in size than ε₂ in both, and no such range is 0.05 eV wide. Within that stretch it comes nearest at 1.83 eV, where ε is −0.37 + 15i across c and 0.40 + 15i along c."]}, "run_times": {"this_property": ["r²SCAN single point with independent-particle optics (8 atoms, 500 k-points, 56 empty bands): 38 min on 4 vCPUs (AMD EPYC)."]}}